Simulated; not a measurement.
{"formula": "NaBa3TaS6", "space_group": "R-3c", "property": "lattice thermal conductivity", "of": {"temperature_K": 600}, "method": {"name": "the phonons' Boltzmann equation with three-phonon, four-phonon and isotope scattering, and wave-like tunnelling between branches, on forces from r²SCAN+rVV10", "program": "The DFT code, phono3py 4.13 and FourPhonon 1.3, with our own scripts for the force constants", "known_error": "In our test of r²SCAN near 300 K on 7 crystals with such strongly damped phonons, it was typically a factor of 1.4 from the measured value, and mostly too low."}, "notes": ["The crystal is taken as perfectly ordered, and any mixing of its elements on one kind of site, as in a solid solution, would usually lower the conductivity, and greatly if their masses differ widely.", "The conductivity is a mean over directions, for the perfect lattice as it is at 0 K, whether or not that survives to this temperature.", "The force constants were fitted to the forces in 64 randomly displaced supercells, with Born charges found by perturbation theory with r²SCAN.", "The strongest bonds set the cubic forces' share, which says little of a loosely held atom.", "The carriers' medians are weighted by the heat that each mode carries, and that of the free path needn't be the product of the other two. These medians follow whichever modes still carry the heat, so more scattering can raise them.", "Branches are counted from the lowest at each wavevector.", "The phonons' mesh has 375 wavevectors, and a listed mode's share of the heat is that of all its equivalent wavevectors together. The modes nearest Γ also stand for the longer waves that the mesh misses, so their shares, and those of the lowest frequencies, depend on the mesh.", "Tunnelling between branches is in the conductivity, and is left out of the shares of the heat and of the medians.", "Wavevectors q are in the reciprocal axes of the conventional cell.", "The values leave out spin–orbit coupling.", "The remaining notes are on the crystal's structure and ground state.", "The gap in r²SCAN+rVV10 is typically 20 to 30% too narrow, by our tests.", "With spin–orbit coupling a gap in r²SCAN+rVV10 is usually too narrow, so it needn't be nearer the real one than the gap without."], "caution": "Some of these results are doubtful; see the notes after them.", "values": {"conductivity_W_per_m_K": 0.95, "conductivity_by_axis_W_per_m_K": {"a": 0.95, "b": 0.95, "c": 0.94}, "isotopically_pure_conductivity_W_per_m_K": 0.95, "conductivity_in_100_nm_grains_W_per_m_K": 0.8, "conductivity_by_axis_within_one_100_nm_grain_W_per_m_K": {"a": 0.81, "b": 0.81, "c": 0.78}, "frequency_below_which_heat_is_carried_in_100_nm_grains_cm-1": {"50%": 39, "90%": 103}, "percent_of_heat_by_the_lowest_three_branches_in_100_nm_grains": 68, "lattice_thermal_diffusivity_mm2_per_s": 0.61, "isochoric_heat_capacity_MJ_per_m3_K": 1.56, "heat_carriers": {"median_free_path_nm": 16, "median_speed_km_per_s": 2.2, "median_lifetime_ps": 7.0, "percent_of_heat_capacity_that_carries_half_the_heat": 0.52}, "frequency_below_which_heat_is_carried_cm-1": {"50%": 34, "90%": 93}, "percent_of_heat_by_frequency_cm-1": {"0 to 20": 20, "20 to 40": 39, "40 to 60": 20, "60 to 80": 5, "80 to 100": 7, "100 to 120": 2, "120 to 140": 1, "140 to 160": 1, "over 160": 4}, "percent_of_heat_by_branch": {"1": 20, "2": 23, "3": 32, "4": 5, "5": 1, "6": 0, "7 to 66": 20}, "modes_that_carry_the_most_heat": [{"branch": 3, "at": "q = (1/5, 0, 0)", "equivalent_wavevectors": 6, "frequency_cm-1": 29, "speed_km_per_s": 4.4, "lifetime_ps": 16, "percent_of_heat": 9.8}, {"branch": 3, "at": "q = (0, 0, 1/5)", "equivalent_wavevectors": 2, "frequency_cm-1": 19, "speed_km_per_s": 4.0, "lifetime_ps": 40, "percent_of_heat": 5.2}, {"branch": 3, "at": "q = (1/5, 0, 1/5)", "equivalent_wavevectors": 6, "frequency_cm-1": 33, "speed_km_per_s": 3.9, "lifetime_ps": 9.9, "percent_of_heat": 4.0}, {"branch": 3, "at": "q = (0, 1/5, 1/5)", "equivalent_wavevectors": 6, "frequency_cm-1": 35, "speed_km_per_s": 4.1, "lifetime_ps": 8.9, "percent_of_heat": 4.0}, {"branch": 2, "at": "q = (1/5, 0, 0)", "equivalent_wavevectors": 6, "frequency_cm-1": 16, "speed_km_per_s": 2.4, "lifetime_ps": 16, "percent_of_heat": 3.0}, {"branch": 2, "at": "q = (0, 1/5, 1/5)", "equivalent_wavevectors": 6, "frequency_cm-1": 19, "speed_km_per_s": 2.3, "lifetime_ps": 21, "percent_of_heat": 3.0}, {"branch": 1, "at": "q = (1/5, 0, 1/5)", "equivalent_wavevectors": 6, "frequency_cm-1": 20, "speed_km_per_s": 2.4, "lifetime_ps": 19, "percent_of_heat": 2.7}, {"branch": 1, "at": "q = (1/5, 0, 0)", "equivalent_wavevectors": 6, "frequency_cm-1": 15, "speed_km_per_s": 2.3, "lifetime_ps": 15, "percent_of_heat": 2.6}], "heat_capacity_weighted_anharmonic_linewidth_percent_of_frequency": 6.9, "cubic_forces_at_classical_thermal_displacements_percent_of_harmonic": 27, "four_phonon_percent_of_heat_carrying_phonons_scattering": 10, "tunnelling_percent_of_conductivity": 27}, "structure": {"cell": {"a": 11.891, "c": 14.07}, "sites": [["Na", "6a", 0, 0, 0.25], ["Ba", "18e", 0.3702, 0, 0.25], ["Ta", "6b", 0, 0, 0], ["S", "36f", 0.0242, 0.1789, 0.397]], "relaxed_in": "r²SCAN+rVV10", "starting_structure": "a guess, made by putting other elements into another crystal's structure, and relaxing or resizing it with learned potentials"}, "ground_state": {"method": "r²SCAN+rVV10", "program": "dft", "energy_above_hull_meV_per_atom": 0, "magnetic_order": "none"}, "notes_on_the_results": {"notes": ["The conductivity would be 9% higher without four-phonon scattering, and unchanged in the relaxation-time approximation.", "Our own correction for the longest sound waves, which phono3py's mesh samples poorly, gives 12% of the conductivity.", "The grains' walls are taken to scatter every phonon. The conductivity in grains includes 0.26 W/(m K) of tunnelling, which was calculated again with the walls' scattering added to the modes' widths. The values by axis within one grain include tunnelling.", "Tunnelling isn't calculated again for the mean values without four-phonon scattering and with one isotope of each element, but is held at 0.26 W/(m K).", "By the fitted force constants, the lowest optical mode at Γ is 63 cm⁻¹, with 66% of its kinetic energy on Ba and 29% on Ta; and the lowest mode of the waves that double the cell, at q = (0, 1/2, 1), is 41 cm⁻¹, moving the atoms mostly perpendicular to c, with 56% of its kinetic energy on Ba, 30% on Ta and 14% on S. A mode can be low because its atoms are heavy, so these shares needn't show which atom is held most loosely.", "At 600 K its phonons are strongly damped. Heat then also shifts their frequencies, which is left out, and can change the value by a third or more.", "A separate calculation of its harmonic spectrum, by frozen waves, found no imaginary mode at its own wavevectors."]}, "run_times": {"this_property": ["Drawing of randomly displaced supercells: 2 s on 4 vCPUs (AMD EPYC).", "r²SCAN+rVV10 single point, 68 runs: from 7 s (66 atoms, 4 k-points) to 89 s (110 atoms, 4 k-points) on 16 vCPUs, summing to 20 min.", "r²SCAN DFPT permittivity and Born charges with their ground state (22 atoms, 32 k-points, further k-points of its own for the field's response): 21 s on 16 vCPUs (AMD EPYC).", "phono3py and FourPhonon, phonon Boltzmann transport with three-phonon scattering and randomly sampled four-phonon processes, after a fit of force constants to given forces (22 atoms, 375 three-phonon q-points): 5.6 min on 16 vCPUs (Intel Xeon).", "Together these used 7.0 vCPU-hours."]}}